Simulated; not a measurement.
{"formula": "CaGa2Te4", "space_group": "I-4", "property": "refractive index and optical absorption", "method": {"name": "r²SCAN+rVV10 by independent particles, moved to HSE06's gap, without excitons, local fields, phonons or spin–orbit coupling", "program": "dft", "known_error": "In our tests on 54 crystals with direct gaps over 1.2 eV, it missed the refractive index measured below the gap by 3% on average, while Abbe numbers were about a quarter too high, and absorption near the edge was often only half the measured."}, "notes": ["If p, d or f levels of Te form a band edge, spin–orbit coupling mixes them, which can brighten a weak or forbidden transition, though not one that parity forbids.", "The onsets share the error of HSE06's gap. In our tests on 150 semiconductors to which it gave 1 to 4 eV, HSE06 missed the measured gap by 0.3 eV on average, and was up to about 1 eV too narrow in ionic ones.", "The remaining notes are on the crystal's structure and ground state.", "The gap in r²SCAN+rVV10 is typically 20 to 30% too narrow, by our tests.", "With spin–orbit coupling a gap in r²SCAN+rVV10 is usually too narrow, so it needn't be nearer the real one than the gap without."], "caution": "Some of these results are doubtful; see the notes after them.", "values": {"refractive_index_at_long_wavelengths": 2.76, "electronic_permittivity": 7.64, "refractive_index_at_589_nm": 3.1, "refractive_index_at_589_nm_by_polarisation": {"across c": 3.19, "along c": 2.9}, "birefringence_at_long_wavelengths": 0.243, "birefringence_at_589_nm": 0.286, "abbe_number": null, "onset_of_direct_absorption_at_1_per_μm_eV": 2.57, "onset_above_band_gap_eV": 0.28, "onset_of_direct_absorption_at_10_per_μm_eV": 2.84, "direct_absorption_at_589_nm_per_μm": 0, "efficiency_of_an_ideal_solar_cell_0.5_μm_thick_by_direct_absorption_percent": 10.1}, "structure": {"cell": {"a": 7.114, "c": 9.066}, "sites": [["Ca", "2a", 0, 0, 0], ["Ga", "2b", 0, 0, 0.5], ["Ga", "2c", 0, 0.5, 0.25], ["Te", "8g", 0.2121, 0.2216, 0.3434]], "relaxed_in": "r²SCAN+rVV10", "starting_structure": "a calculated one from the Open Quantum Materials Database"}, "ground_state": {"method": "r²SCAN+rVV10", "program": "dft", "energy_above_hull_meV_per_atom": 75, "magnetic_order": "none"}, "notes_on_the_results": {"notes": ["Every transition is moved up by 0.45 eV, which makes the least direct gap 2.49 eV, as in HSE06. The band gap in HSE06 is 2.28 eV, and without phonons nothing is absorbed between the two.", "The transition across r²SCAN+rVV10's least direct gap, at Γ, is weak: its Kane energy 2|p|²/m is 0.22 eV, as a mean over polarisations (0.00 across c and 0.67 along c). The first transition at that point whose mean Kane energy is 1 eV or more lies 0.17 eV higher.", "Up to 9 eV, the mean ε₂, smoothed by 0.1 eV, has peaks of 12 at 3.9 eV and 14 at 5.0 eV.", "The mean index rises by 0.4213 from 656 to 486 nm, for an Abbe number of 5.0, which doesn't count, since the crystal absorbs at or near those wavelengths.", "Sunlight (AM1.5G) offers 9.2 mA/cm² above the band gap of 2.28 eV, of which a film 500 nm thick on a mirror, with no reflection at its front, absorbs 5.6 by direct transitions. With only the radiative loss of a perfect absorber with that gap, a film's efficiency would be 10.1%.", "Spin–orbit coupling, which is left out, narrows the least direct gap by 0.25 eV, and may move the onsets by as much.", "The remaining notes are on the crystal's structure and ground state.", "Another structure of this formula, one built by analogy with a form of SrGa₂Te₄, in space group Cccm, lies 53 meV per atom below the crystal."]}, "run_times": {"this_property": ["HSE06 single point with band energies (7 atoms, 4×4×4 k-mesh, bands at 2 k-points): 23 s on 16 vCPUs (AMD EPYC).", "r²SCAN+rVV10 single point with independent-particle optics (7 atoms, 4×4×4 k-mesh, 96 bands, k·p interpolation between the k-points): 43 s on 4 vCPUs (AMD EPYC).", "r²SCAN+rVV10 single point with independent-particle optics (7 atoms, 4×4×4 k-mesh, 1 k-point for the optics, 20 empty bands): 23 s on 4 vCPUs (Intel Xeon).", "Together these used 11 vCPU-minutes."]}}